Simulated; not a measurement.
{"formula": "NpB12H12", "space_group": "P1", "property": "band gap", "method": {"name": "HSE06, without phonons or spin–orbit coupling", "program": "dft", "known_error": "We have no test on such magnets, and in our tests on four magnetic dioxides of actinides HSE06 missed the measured gap by 0.3 eV on average."}, "notes": ["Spin–orbit coupling, which is left out, splits a partly filled f shell, and may change this gap markedly.", "Coordinates of k are in the reciprocal axes of the conventional cell.", "The remaining notes are on the crystal's structure and ground state.", "A partly filled 5f shell has several states in r²SCAN, and a calculation can end in one that is up to 0.1 eV per atom above the lowest, with another gap and another ranking of the magnetic orders. An order of the 5f electrons can distort a crystal far more here than it really does: in our tests it strained a cubic one by 3.5%.", "The ground state's moments on neptunium are the spins alone, without the orbital moments that spin–orbit coupling brings. The real moments on neptunium, and their order, may be quite different, or they may vanish.", "r²SCAN puts the filled 5f levels of neptunium too high and the empty ones too low, so the real gap may be much wider than r²SCAN's.", "r²SCAN can choose the wrong magnetic order, or give one to a crystal that really has none."], "caution": "The crystal's structure or ground state is in some doubt; see the notes after the results.", "values": {"band_gap_eV": 1.69, "gap_type": "direct", "valence_top_at": "zone-boundary point k = (0.5, −0.5, 0)", "conduction_bottom_at": "zone-boundary point k = (0.5, −0.5, 0)", "least_direct_gap_eV": 1.69, "band_gap_with_spin_orbit_eV": null}, "structure": {"cell": {"a": 6.836, "b": 12.146, "c": 13.164, "alpha": 62.69, "beta": 75.09, "gamma": 88.75}, "sites": [["Np", "1a", 0, 0, 0], ["Np", "1a", 0.2445, 0.5657, 0.5], ["Np", "1a", 0.4994, 0.5003, 0.9993], ["Np", "1a", 0.7457, 0.0843, 0.5007], ["B", "1a", 0.0062, 0.1718, 0.2546], ["B", "1a", 0.014, 0.1796, 0.7499], ["B", "1a", 0.0182, 0.293, 0.6032], ["B", "1a", 0.0323, 0.2291, 0.0163], ["B", "1a", 0.0762, 0.0375, 0.7485], ["B", "1a", 0.0798, 0.2193, 0.5123], ["B", "1a", 0.0827, 0.3344, 0.163], ["B", "1a", 0.097, 0.3696, 0.0161], ["B", "1a", 0.1145, 0.0622, 0.6003], ["B", "1a", 0.1764, 0.2269, 0.1104], ["B", "1a", 0.1795, 0.7795, 0.1558], ["B", "1a", 0.2288, 0.293, 0.6583], ["B", "1a", 0.2594, 0.6386, 0.2485], ["B", "1a", 0.2644, 0.1367, 0.7476], ["B", "1a", 0.2705, 0.3164, 0.5116], ["B", "1a", 0.2733, 0.6737, 0.1], ["B", "1a", 0.3257, 0.7786, 0.2498], ["B", "1a", 0.3267, 0.0631, 0.6556], ["B", "1a", 0.3285, 0.1741, 0.5097], ["B", "1a", 0.3445, 0.8361, 0.0106], ["B", "1a", 0.3758, 0.9015, 0.1016], ["B", "1a", 0.4182, 0.6234, 0.6617], ["B", "1a", 0.4225, 0.2202, 0.5993], ["B", "1a", 0.4751, 0.6083, 0.1609], ["B", "1a", 0.4902, 0.785, 0.6081], ["B", "1a", 0.4923, 0.6741, 0.7538], ["B", "1a", 0.5087, 0.6721, 0.2523], ["B", "1a", 0.5297, 0.731, 0.0141], ["B", "1a", 0.5739, 0.7146, 0.5154], ["B", "1a", 0.5763, 0.5354, 0.7508], ["B", "1a", 0.5816, 0.8349, 0.162], ["B", "1a", 0.593, 0.8715, 0.0148], ["B", "1a", 0.6247, 0.5607, 0.602], ["B", "1a", 0.6765, 0.7293, 0.107], ["B", "1a", 0.6816, 0.281, 0.1541], ["B", "1a", 0.6952, 0.7955, 0.6641], ["B", "1a", 0.7469, 0.82, 0.5174], ["B", "1a", 0.748, 0.6425, 0.7517], ["B", "1a", 0.7572, 0.1395, 0.2492], ["B", "1a", 0.7747, 0.1739, 0.1], ["B", "1a", 0.8258, 0.2802, 0.2487], ["B", "1a", 0.8292, 0.6814, 0.5133], ["B", "1a", 0.8297, 0.572, 0.6586], ["B", "1a", 0.8492, 0.3361, 0.0097], ["B", "1a", 0.8794, 0.4021, 0.1004], ["B", "1a", 0.9065, 0.7324, 0.6052], ["B", "1a", 0.9237, 0.1337, 0.6596], ["B", "1a", 0.9731, 0.1071, 0.1636], ["H", "1a", 0.0027, 0.0004, 0.1892], ["H", "1a", 0.0029, 0.7959, 0.1759], ["H", "1a", 0.0091, 0.9373, 0.833], ["H", "1a", 0.0163, 0.2515, 0.4269], ["H", "1a", 0.0622, 0.1117, 0.3423], ["H", "1a", 0.072, 0.9822, 0.5774], ["H", "1a", 0.0766, 0.7725, 0.5849], ["H", "1a", 0.1117, 0.2145, 0.9311], ["H", "1a", 0.1391, 0.5563, 0.3325], ["H", "1a", 0.1691, 0.6169, 0.0751], ["H", "1a", 0.1901, 0.3899, 0.1881], ["H", "1a", 0.2125, 0.4535, 0.9318], ["H", "1a", 0.2443, 0.5842, 0.6836], ["H", "1a", 0.2537, 0.7953, 0.3345], ["H", "1a", 0.2648, 0.3731, 0.6829], ["H", "1a", 0.2851, 0.8925, 0.9241], ["H", "1a", 0.33, 0.1084, 0.8321], ["H", "1a", 0.339, 0.0063, 0.0774], ["H", "1a", 0.3445, 0.4142, 0.4258], ["H", "1a", 0.3477, 0.2045, 0.094], ["H", "1a", 0.3692, 0.8579, 0.589], ["H", "1a", 0.3716, 0.67, 0.8407], ["H", "1a", 0.4341, 0.9806, 0.6759], ["H", "1a", 0.4382, 0.1713, 0.4238], ["H", "1a", 0.5053, 0.2982, 0.1731], ["H", "1a", 0.506, 0.5019, 0.1859], ["H", "1a", 0.5121, 0.7426, 0.4301], ["H", "1a", 0.5178, 0.4336, 0.835], ["H", "1a", 0.568, 0.6116, 0.3389], ["H", "1a", 0.5974, 0.4802, 0.5766], ["H", "1a", 0.6008, 0.253, 0.5728], ["H", "1a", 0.6049, 0.7174, 0.9281], ["H", "1a", 0.6344, 0.0589, 0.333], ["H", "1a", 0.6706, 0.1173, 0.0748], ["H", "1a", 0.6891, 0.8906, 0.1868], ["H", "1a", 0.7067, 0.957, 0.9308], ["H", "1a", 0.7209, 0.877, 0.6893], ["H", "1a", 0.7464, 0.0975, 0.6853], ["H", "1a", 0.7517, 0.2991, 0.3323], ["H", "1a", 0.7928, 0.3936, 0.9223], ["H", "1a", 0.8119, 0.6168, 0.8366], ["H", "1a", 0.8135, 0.9199, 0.4331], ["H", "1a", 0.8442, 0.5074, 0.0751], ["H", "1a", 0.8486, 0.7085, 0.0889], ["H", "1a", 0.8994, 0.1813, 0.8355], ["H", "1a", 0.912, 0.3759, 0.582], ["H", "1a", 0.9454, 0.6823, 0.4271], ["H", "1a", 0.9467, 0.4941, 0.6818]], "relaxed_in": "r²SCAN", "starting_structure": "a guess, made by putting other elements into another crystal's structure, and relaxing or resizing it with learned potentials"}, "ground_state": {"method": "r²SCAN", "program": "dft", "energy_above_hull_meV_per_atom": 0, "band_gap_eV": 0.57, "band_gap_with_spin_orbit_eV": 0.48, "magnetic_order": "ferromagnetic", "kind_of_order_is_decided_in_this_method": false}, "notes_on_the_results": {"notes": ["Both edges belong to the majority spin.", "The valence bands are as high at the zone-boundary point k = (0.5, 0, 0.5), to within 0.01 eV.", "HSE06 with spin–orbit coupling isn't set up here for magnets. The change that the coupling makes in r²SCAN would leave a gap of 1.60 eV, but what it does to this partly filled shell there needn't hold in HSE06.", "The remaining notes are on the crystal's structure and ground state.", "The crystal's relaxation began in space group P31c with 50 atoms in the primitive cell, and didn't keep that symmetry.", "The magnetic order is undecided, since the lowest states are too close to rank with confidence."]}, "run_times": {"this_property": ["HSE06 single point with band energies, 2 runs (100 atoms, 8 k-points, bands at 4 k-points, spin-polarised): 65 min to 2.2 h each on 32 vCPUs (Intel Xeon).", "PBEsol+U single point, 2 runs (100 atoms, 4 k-points, spin-polarised): 22 s to 2.3 min each on 16 vCPUs.", "PBEsol+U search for the lowest filling of the orbitals (100 atoms, 4 k-points, spin-polarised, light settings): 1.7 min on 16 vCPUs (Intel Xeon).", "Together these used 106 vCPU-hours."]}}